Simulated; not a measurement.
{"formula": "MgNb2S4", "space_group": "Pnnm", "property": "vacancy", "of": {"defect": "Mg vacancy", "charge": 0}, "method": {"name": "r²SCAN supercell, relaxed in a fixed cell", "program": "dft", "known_error": "In 25 pure metals the vacancy's energy was 0.3 eV from the measured one on average and up to 1.1 eV off, and five vacancies other than O's in compounds with a gap were 0.2 to 1.1 eV too low; no alloy or metallic compound was checked, and of magnetic compounds only two oxides, whose O vacancies were 0.3 and 0.9 eV too high."}, "notes": ["It is in a supercell of 84 atoms that repeats every 11.6 Å.", "In the compound the chemical potential of Mg is at most its element's, and wherever it is lower, the vacancy costs less by as much.", "This functional tends to spread holes that may really be localised, with a distortion and a deep level, and no starting structure was made to localise a single one.", "Only the neutral defect was calculated, though in a crystal with a gap a charged one may cost less."], "caution": "Some of these results are doubtful; see the notes after them.", "structure": {"cell": {"a": 5.802, "b": 12.895, "c": 3.386}, "sites": [["Mg", "2a", 0, 0, 0], ["Nb", "4g", 0.0077, 0.2519, 0], ["S", "4g", 0.3273, 0.8714, 0], ["S", "4g", 0.3261, 0.6275, 0]], "relaxed_in": "r²SCAN", "starting_structure": "a guess, made by putting other elements into another crystal's structure, and relaxing or resizing it with learned potentials"}, "values": {"formation_energy_with_its_atom_put_in_its_element_eV": 1.23, "the_same_with_no_atom_moved_eV": 1.41, "element_as": "hcp Mg (space group P6_3/mmc)", "change_of_net_moment_muB": 0.0}, "ground_state": {"method": "r²SCAN", "program": "dft", "energy_above_hull_meV_per_atom": 0, "magnetic_order": "none"}, "notes_on_the_results": {"notes": ["Relaxing moves the nearest atoms: 6 S by under 0.01 Å.", "The crystal's gap in r²SCAN is 0.62 eV, and the vacancy leaves 2.0 holes in the valence band or near it. Electrons or holes crowd the band of so small a cell, and an estimate of that, 0.63 eV, has been taken off the energy. Even so, the vacancy's energy can lie 0.5 eV from a lone one's.", "A learned potential (PET-OMat) gave DFT its first guess, and found no other low minimum by pushing the atoms around this vacancy. Four further starting structures for DFT had a new bond between two of the vacancy's anions. Those gave no clearly lower form.", "The remaining notes are on the crystal's structure and ground state.", "At its size, the gap in r²SCAN is typically 20 to 40% too narrow, by our tests, and can be under half the real one."]}, "run_times": {"this_property": ["The learned potential PET-OMat, relaxations of a supercell with a vacancy (83 atoms, 1 defect position): 43 s on 16 vCPUs (AMD EPYC).", "r²SCAN relaxation in a fixed cell, 6 runs (8 k-points): from 21 s (84 atoms, 5 steps) to 1.9 min (83 atoms, 7 steps) on 16 vCPUs, summing to 6.1 min.", "r²SCAN single point, 12 runs (83 atoms): from 16 s to 78 s (both of those: 8 k-points, spin-polarised) on 16 vCPUs, summing to 9.5 min.", "r²SCAN single point, 2 runs (14 atoms): 15 s (48 k-points) and 39 s (216 k-points) on 4 vCPUs (Intel Xeon).", "Together these used 4.4 vCPU-hours.", "Its runs, timed or not, include those on the perfect crystal, but not any shared ones behind its element's energy."]}}